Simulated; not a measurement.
{"material": "amorphous La₀.₅Sm₀.₅O₁.₀₉N₀.₂₇ on Si", "family": "amorphous insulators on silicon, germanium and other cubic channels", "design": {"channel": "Si", "host": "La", "guest": "Sm", "share": 0.5, "nitrogen": 0.2}, "what": "one cell of amorphous La₀.₅Sm₀.₅O₁.₀₉N₀.₂₇", "formula": "La19Sm19N10O42", "method": "Quenched from the melt with the learned potential PET-MAD, which also gave the vibrations, and relaxed with its cell in r²SCAN (our DFT code). The gap with vibrations is from one snapshot, so its difference from the gap at rest is noisy. A gap is at Γ. It passes over one filled level for every 20 anions, and up to as many empty ones that are spread over fewer than ten atoms. The optical permittivity is from r²SCAN in VASP.", "check_against_measurements": {"summary": "This method failed its check, against internal photoemission from one group on 12 channels and photoemission from seven groups on silicon. Between channels, a change in the insulator's conduction edge over the channel's valence edge was 0.68 eV off (root mean square), where 0.5 was allowed and predicting no change gives 0.70. A change of insulator was 0.69 eV off for electrons, against 0.64, and 0.87 for holes, against 0.92. Without silica, both were about twice as far off as predicting no change. Against internal photoemission, the conduction edges of insulators other than silica lay 0.5 eV too low on silicon, on average, and 0.5 eV too high on germanium. Barriers for holes were 0.7 eV too high on average, and Al₂O₃'s and HfO₂'s on silicon 0.9 to 2.3 eV too high. Nine of the alloy channels weren't compared, SiGe among them. The channel's gap, which the barrier for electrons subtracts, is unchecked, as are the density, the permittivity and the bonds.", "properties": {}}, "known_limit": "Where our DFT code holds a lanthanide's 4f shell in the core, it uses pslibrary's PAW files with an added f projector. That projector was set by agreement with VASP, so a repeat in VASP isn't wholly independent.", "caveats": ["The learned potential treated Sm as Y. DFT has Sm with its 4f shell in the core, so the edges leave out any 4f levels.", "By our own rule, a cell is partly crystallised if its cations' strongest Bragg peak is over half a perfect crystal's. Glassy ones have 0.15 to 0.4 of it, and some lie between.", "The hybrid's gaps of these glasses can miss those of real films by about 2 eV either way. Silica's is 9.9 eV against a measured 8.9 (Afanas'ev and Stesmans, 2000)."], "quench_ps": 13.8, "partly_crystallised": true, "density_g_cm3": 6.71, "optical_permittivity_zz": 4.767, "gap_ev": {"r2scan": 2.379, "hse06": 3.086, "dielectric_dependent_pbe0": 3.521, "dielectric_dependent_pbe0_with_vibrations": 3.276}, "cations": {"La": {"anions_around": 6.158, "median_bond_angstrom": 2.489}, "Sm": {"anions_around": 5.684, "median_bond_angstrom": 2.355}}, "largest_force_left_ev_angstrom": 0.018, "structure_from_learned_potential": {"lattice_angstrom": [[11.455, 0.0, 0.0], [0.0, 11.455, 0.0], [0.0, 0.0, 11.455]], "sites_fractional": [["La", 0.3014, 0.8324, 0.3252], ["O", 0.0066, 0.7343, 0.0139], ["O", 0.9031, 0.5486, 0.1405], ["La", 0.9956, 0.0658, 0.814], ["Sm", 0.9847, 0.9415, 0.349], ["N", 0.346, 0.6114, 0.32], ["La", 0.3315, 0.3114, 0.2804], ["O", 0.7491, 0.28, 0.0279], ["O", 0.0234, 0.2709, 0.903], ["N", 0.3207, 0.0901, 0.2738], ["O", 0.8189, 0.9136, 0.4554], ["La", 0.8262, 0.5355, 0.3354], ["Sm", 0.1347, 0.8127, 0.6361], ["O", 0.7682, 0.7209, 0.8258], ["Sm", 0.5059, 0.0967, 0.4088], ["Sm", 0.9755, 0.9117, 0.0801], ["N", 0.6501, 0.6574, 0.2555], ["Sm", 0.9552, 0.5386, 0.5932], ["La", 0.0887, 0.6389, 0.1797], ["O", 0.0321, 0.5806, 0.3947], ["O", 0.4853, 0.2206, 0.7505], ["Sm", 0.6812, 0.8387, 0.3365], ["O", 0.1531, 0.5064, 0.6307], ["O", 0.8973, 0.3774, 0.5129], ["O", 0.5708, 0.6593, 0.9822], ["O", 0.6656, 0.4149, 0.8133], ["N", 0.1717, 0.9852, 0.713], ["La", 0.2342, 0.8098, 0.9702], ["Sm", 0.5698, 0.8354, 0.8909], ["Sm", 0.8433, 0.0896, 0.5479], ["Sm", 0.1243, 0.3664, 0.7614], ["Sm", 0.727, 0.0742, 0.0566], ["N", 0.4572, 0.4066, 0.1139], ["O", 0.9958, 0.0631, 0.1951], ["La", 0.5333, 0.3143, 0.9324], ["O", 0.8469, 0.8441, 0.2146], ["O", 0.1416, 0.8935, 0.4543], ["La", 0.6439, 0.3196, 0.234], ["La", 0.3202, 0.5992, 0.7451], ["Sm", 0.6382, 0.1057, 0.737], ["O", 0.3007, 0.7163, 0.5595], ["O", 0.6563, 0.1461, 0.5296], ["N", 0.8498, 0.3392, 0.2707], ["La", 0.3109, 0.0907, 0.8216], ["O", 0.3784, 0.8173, 0.1366], ["O", 0.6263, 0.9185, 0.7191], ["O", 0.2063, 0.3577, 0.431], ["O", 0.9538, 0.4844, 0.7849], ["Sm", 0.8369, 0.3351, 0.8473], ["Sm", 0.1717, 0.114, 0.1394], ["Sm", 0.6391, 0.5909, 0.7552], ["O", 0.1341, 0.9927, 0.9875], ["O", 0.8856, 0.9647, 0.6835], ["O", 0.2546, 0.6009, 0.0588], ["O", 0.2103, 0.2262, 0.6751], ["O", 0.4999, 0.9048, 0.3758], ["La", 0.2652, 0.3947, 0.0211], ["Sm", 0.2124, 0.5531, 0.4535], ["La", 0.9382, 0.3471, 0.1], ["La", 0.1963, 0.0837, 0.5236], ["Sm", 0.9732, 0.6704, 0.8394], ["O", 0.4009, 0.9259, 0.9089], ["N", 0.8094, 0.2056, 0.7192], ["O", 0.7607, 0.5642, 0.6054], ["O", 0.9609, 0.7239, 0.6488], ["O", 0.4074, 0.0582, 0.5713], ["N", 0.0043, 0.1173, 0.4484], ["O", 0.8669, 0.0025, 0.9569], ["O", 0.1164, 0.832, 0.2133], ["La", 0.5284, 0.5926, 0.435], ["La", 0.3844, 0.3175, 0.6115], ["La", 0.6994, 0.3566, 0.5773], ["Sm", 0.0144, 0.2942, 0.3835], ["N", 0.3044, 0.4041, 0.829], ["O", 0.6371, 0.8988, 0.0658], ["O", 0.4914, 0.7176, 0.7517], ["O", 0.6093, 0.1175, 0.2221], ["N", 0.1643, 0.714, 0.807], ["O", 0.6297, 0.7594, 0.5147], ["La", 0.749, 0.7021, 0.0792], ["La", 0.4522, 0.0109, 0.1112], ["O", 0.1256, 0.304, 0.1847], ["La", 0.4681, 0.8577, 0.5967], ["O", 0.5911, 0.1084, 0.9332], ["Sm", 0.4449, 0.6203, 0.1357], ["Sm", 0.7867, 0.8121, 0.6352], ["O", 0.5008, 0.4883, 0.6193], ["O", 0.3201, 0.1793, 0.0177], ["O", 0.657, 0.4403, 0.3973], ["O", 0.4703, 0.2873, 0.4166]]}, "structure_after_r2scan": {"lattice_angstrom": [[10.943, 0.373, 0.231], [0.373, 12.335, 0.254], [0.231, 0.254, 11.586]], "sites_fractional": [["La", 0.3119, 0.8467, 0.3018], ["O", 0.9966, 0.7388, 0.0157], ["O", 0.9288, 0.5507, 0.1593], ["La", 0.0028, 0.0633, 0.7884], ["Sm", 0.9916, 0.9627, 0.3252], ["N", 0.3514, 0.6432, 0.3327], ["La", 0.3217, 0.2542, 0.2503], ["O", 0.7479, 0.2902, 0.0316], ["O", 0.0327, 0.2421, 0.9062], ["N", 0.2759, 0.0667, 0.2239], ["O", 0.7751, 0.9828, 0.4049], ["La", 0.8204, 0.529, 0.3508], ["Sm", 0.1433, 0.8097, 0.6255], ["O", 0.7829, 0.7219, 0.848], ["Sm", 0.5591, 0.0675, 0.4104], ["Sm", 0.9279, 0.9088, 0.0536], ["N", 0.66, 0.6532, 0.2723], ["Sm", 0.9569, 0.5466, 0.5989], ["La", 0.0737, 0.6809, 0.2159], ["O", 0.0333, 0.5869, 0.4109], ["O", 0.4993, 0.1979, 0.7503], ["Sm", 0.6916, 0.8338, 0.318], ["O", 0.1541, 0.5032, 0.6432], ["O", 0.9013, 0.3935, 0.5169], ["O", 0.6044, 0.6285, 0.0024], ["O", 0.6454, 0.3999, 0.8079], ["N", 0.1838, 0.9775, 0.6859], ["La", 0.2315, 0.8119, 0.9713], ["Sm", 0.5682, 0.8129, 0.9327], ["Sm", 0.8363, 0.1058, 0.5332], ["Sm", 0.1408, 0.3564, 0.7736], ["Sm", 0.7441, 0.1191, 0.0894], ["N", 0.4158, 0.4049, 0.1229], ["O", 0.9411, 0.0605, 0.16], ["La", 0.4945, 0.302, 0.9324], ["O", 0.8935, 0.8098, 0.2453], ["O", 0.1537, 0.8992, 0.4388], ["La", 0.6254, 0.3218, 0.2906], ["La", 0.3318, 0.5842, 0.7398], ["Sm", 0.6801, 0.0756, 0.7945], ["O", 0.3342, 0.7274, 0.5768], ["O", 0.6693, 0.2151, 0.4763], ["N", 0.8356, 0.3523, 0.2721], ["La", 0.3287, 0.0839, 0.8055], ["O", 0.4175, 0.8055, 0.0938], ["O", 0.6229, 0.908, 0.7597], ["O", 0.2114, 0.3536, 0.3999], ["O", 0.9434, 0.4757, 0.8094], ["Sm", 0.8389, 0.3165, 0.8514], ["Sm", 0.1351, 0.1212, 0.0816], ["Sm", 0.6665, 0.5804, 0.8101], ["O", 0.1027, 0.9837, 0.9559], ["O", 0.8603, 0.9708, 0.6744], ["O", 0.2478, 0.628, 0.0825], ["O", 0.2293, 0.2211, 0.6671], ["O", 0.5074, 0.9261, 0.3016], ["La", 0.2326, 0.4489, 0.0481], ["Sm", 0.2369, 0.5239, 0.4511], ["La", 0.9243, 0.3727, 0.1008], ["La", 0.2139, 0.0728, 0.5106], ["Sm", 0.994, 0.6571, 0.8475], ["O", 0.3968, 0.9161, 0.8786], ["N", 0.8176, 0.2059, 0.7104], ["O", 0.7429, 0.5692, 0.6217], ["O", 0.963, 0.7231, 0.6573], ["O", 0.4313, 0.0337, 0.5645], ["N", 0.0149, 0.1244, 0.4372], ["O", 0.8358, 0.0389, 0.9262], ["O", 0.1311, 0.8569, 0.1854], ["La", 0.5238, 0.625, 0.4621], ["La", 0.4091, 0.2888, 0.5862], ["La", 0.7072, 0.3653, 0.5981], ["Sm", 0.0169, 0.2993, 0.3785], ["N", 0.3036, 0.4129, 0.8611], ["O", 0.7058, 0.8717, 0.0812], ["O", 0.5069, 0.6943, 0.7794], ["O", 0.5794, 0.1432, 0.2177], ["N", 0.1833, 0.7141, 0.8071], ["O", 0.6227, 0.7962, 0.5182], ["La", 0.774, 0.6816, 0.0903], ["La", 0.453, 0.0181, 0.11], ["O", 0.1078, 0.296, 0.1719], ["La", 0.4503, 0.8587, 0.6548], ["O", 0.5868, 0.1114, 0.9682], ["Sm", 0.4488, 0.6136, 0.1526], ["Sm", 0.7732, 0.8125, 0.6588], ["O", 0.4099, 0.4802, 0.5664], ["O", 0.3226, 0.162, 0.9883], ["O", 0.6342, 0.4514, 0.4243], ["O", 0.4371, 0.2253, 0.4068]]}, "run_times": ["r²SCAN and HSE06 on the channel's crystal in our DFT code (8 atoms): 26 s on 16 vCPUs (Intel Xeon).", "melt, quench and vibrations of the glass with PET-MAD, 6 runs (90 atoms): 851 to 1,238 s each on 4 vCPUs (AMD EPYC, Intel Xeon).", "r²SCAN relaxation of the glass in our DFT code, 6 runs (90 atoms): 146 to 1,116 s each on 16 vCPUs (AMD EPYC, Intel Xeon).", "levels of the glass in our DFT code, once with HSE06 and twice with dielectric-dependent PBE0, 6 runs (90 atoms): 323 to 559 s each on 16 vCPUs (AMD EPYC).", "melt and quench of the insulator on the channel with PET-MAD, 10 runs (207 atoms): 811 to 1,069 s each on 16 vCPUs (AMD EPYC, Intel Xeon).", "r²SCAN relaxation of the stack in our DFT code, 10 runs (207 atoms): 183 to 457 s each on 16 vCPUs (AMD EPYC, Intel Xeon)."]}